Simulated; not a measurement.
{"formula": "LaMg", "space_group": "Pm-3m", "property": "relaxed structure and ground state", "method": {"name": "HSEsol", "program": "dft", "in_general": "The crystal is relaxed with density functional theory in a plane-wave PAW code, using HSEsol, a hybrid of PBEsol with a quarter of exact exchange at short range, with spin. DFT starts from a learned potential's guess (PET-MAD or PET-OMat) where that lies near the starting structure, and from the starting structure too where the guess goes far. A few collinear magnetic orders are tried wherever a moment survives, and the relaxation keeps the starting symmetry unless such an order lowers it. All this is at 0 K, for perfectly ordered crystals, without zero-point energy, spin–orbit coupling, a Hubbard U or long-range dispersion forces. Here r²SCAN relaxes each crystal first and searches its magnetic orders. HSEsol then relaxes it again on a coarser k-mesh, and its energy is corrected to the usual mesh by the change that r²SCAN shows between the two. In HSE06, where we tested it, that leaves an error of about 2 meV per atom in an insulator, and up to 20 in a metal. Where both functionals give a crystal no moments and a gap of over 0.15 eV, and r²SCAN shows that the coarser mesh displaces its structure, that is corrected in the same way.", "caveats": ["HSEsol keeps HSE06's screening length, which HSE06's authors chose partly by its agreement with 13 solids' measured band gaps."]}, "notes": ["HSEsol began from r²SCAN's result, and ran on a coarser k-mesh. Its energy is corrected to the usual mesh by the change that r²SCAN shows between the two, which in a metal leaves it uncertain by 5 to 20 meV per atom."], "structure": {"cell": {"a": 3.94}, "sites": [["La", "1a", 0, 0, 0], ["Mg", "1b", 0.5, 0.5, 0.5]], "relaxed_in": "HSEsol", "starting_structure": "a measured one from the Crystallography Open Database", "before_relaxation": {"space_group": "Pm-3m", "cell": {"a": 3.97}, "sites": [["La", "1a", 0, 0, 0], ["Mg", "1b", 0.5, 0.5, 0.5]]}}, "values": {"volume_Å3_per_atom": 30.57, "density_g_per_cm3": 4.43, "formation_energy_eV_per_atom": -0.154, "band_gap_eV": 0.0, "magnetic_order": "none"}, "measured": ["Measured at an unlisted temperature: a = 3.970 Å (Iandelli and Palenzona, Journal of the Less-Common Metals 9, 1, 1965; COD 1523871). The relaxed volume is 2.2% smaller."], "notes_on_the_results": {"notes": ["Relaxed LaMg: space group Pm-3m, 2 atoms in the primitive cell, 30.57 Å³ per atom, 4.43 g/cm³", "Neighbours: La has 8 Mg at 3.41 Å and 6 La at 3.94 Å. Mg has 8 La at 3.41 Å [cube]. The shortest Mg–Mg distance is 3.94 Å.", "Formation energy: −0.154 eV per atom, from double hcp La (space group P6_3/mmc) and hcp Mg (space group P6_3/mmc).", "Magnetism: no moments. No lower state with moments came from a search in r²SCAN.", "r²SCAN had relaxed the crystal to 31.51 Å³ per atom.", "Band gap (HSEsol): none, so it is a metal."]}, "run_times": {"this_calculation": ["r²SCAN single point, 10 runs: from 3 s (2 atoms, 864 k-points, spin-polarised, light settings) to 11 s (4 atoms, 432 k-points, spin-polarised, light settings) on 4 vCPUs, summing to 56 s.", "r²SCAN relaxation, 2 runs (2 atoms): 6 s (1,458 k-points, 4 steps) and 8 s (3,456 k-points, 3 steps) on 4 vCPUs (Intel Xeon).", "HSEsol relaxation (2 atoms, 686 k-points, 4 steps): 78 s on 16 vCPUs (AMD EPYC).", "Together these used 25 vCPU-minutes."]}}